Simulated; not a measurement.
{"formula": "CaB3O3(OH)5·4H2O", "space_group": "P2_1/c", "property": "the elastic constants, and the bulk, shear and Young's moduli", "method": {"name": "small strains, starting from the crystal as relaxed in revPBE", "program": "our DFT code", "run_in": "revPBE", "as_run": ["Our DFT code strained the relaxed crystal, in revPBE."], "by_quantity": ["bulk modulus: revPBE, Hill's mean"], "in_general": "The cell is strained slightly along each independent direction, its atoms are relaxed, and the elastic constants are read from the stresses, in the ground state's own method and magnetic order. The moduli are Hill's means for a dense polycrystal at 0 K. They say how a perfect crystal gives at first, and nothing of when it yields or breaks. Our DFT code, VASP or ABINIT gives the forces and stresses, and our own scripts fit the constants to them. Outside our DFT code they also relax the atoms, and they correct VASP's stress for its cutoff.", "caveats": ["The moduli of chains, molecules or separate atoms can depend strongly on how dispersion forces are treated. In our tests on seven such crystals, rVV10 multiplied r²SCAN's bulk modulus by 1.0 to 2.1, most in a noble gas and least in those with hydrogen bonds."]}, "notes": ["Our DFT code strained the relaxed crystal, in revPBE.", "The moduli of chains, molecules or separate atoms can depend strongly on how dispersion forces are treated. In our tests on seven such crystals, rVV10 multiplied r²SCAN's bulk modulus by 1.0 to 2.1, most in a noble gas and least in those with hydrogen bonds."], "structure": {"cell": {"a": 8.55, "b": 12.715, "c": 10.959, "beta": 112.81}, "sites": [["Ca", "4e", 0.1671, 0.1246, 0.0361], ["H", "4e", 0.0149, 0.7043, 0.7645], ["H", "4e", 0.1585, 0.7478, -0.0027], ["H", "4e", 0.2089, -0.0319, 0.4365], ["H", "4e", 0.1914, 0.1336, 0.5939], ["H", "4e", 0.3006, 0.0802, 0.3187], ["H", "4e", 0.309, 0.6079, 0.6191], ["H", "4e", 0.3285, 0.62, 0.8226], ["H", "4e", 0.3714, 0.1752, 0.6087], ["H", "4e", 0.3073, 0.1224, 0.8391], ["H", "4e", 0.3477, 0.7404, 0.8053], ["H", "4e", 0.3554, 0.1996, 0.3288], ["H", "4e", 0.4083, 0.6085, 0.1606], ["H", "4e", 0.5086, 0.6159, 0.5534], ["B", "4e", 0.0128, 0.5411, 0.7499], ["B", "4e", 0.165, 0.605, 0.4144], ["B", "4e", 0.2121, 0.5618, 0.2082], ["O", "4e", -0.0122, 0.6501, 0.6963], ["O", "4e", 0.0274, 0.5262, 0.3682], ["O", "4e", 0.1024, 0.0222, 0.6787], ["O", "4e", 0.0813, 0.7031, 0.4351], ["O", "4e", 0.1931, 0.5237, 0.8436], ["O", "4e", 0.2484, 0.1902, 0.5667], ["O", "4e", 0.2448, 0.6247, 0.3172], ["O", "4e", 0.2927, 0.5795, 0.1204], ["O", "4e", 0.3007, 0.5664, 0.5413], ["O", "4e", 0.3559, 0.1343, 0.2816], ["O", "4e", 0.3801, 0.151, 0.9248], ["O", "4e", 0.3979, 0.6723, 0.798]], "relaxed_in": "revPBE", "starting_structure": "one from the Crystallography Open Database (Clark, Acta Crystallographica, 1959, doi:10.1107/S0365110X59000457), to which we added H by geometry"}, "values": {"bulk_modulus_in_GPa": 13, "shear_modulus_in_GPa": 11, "Young's_modulus_in_GPa": 26}, "notes_on_the_results": {"notes": ["Elastic constants in GPa (atoms relaxed under strains of about 1%, x along a and y in the plane of a and b): C₁₁ = 39.9, C₁₂ = 4.7, C₁₃ = 6.9, C₂₂ = 23.2, C₂₃ = 3.5, C₃₃ = 32.6, C₄₄ = 9.3, C₅₅ = 10.5, C₆₆ = 11.4, C₁₅ = 0.6, C₂₅ = −1.4, C₃₅ = −5.1, C₄₆ = −0.5.", "A polycrystal, by Hill's mean: bulk modulus 13.4 GPa, shear modulus 11.2 GPa, Young's modulus 26.3 GPa, Poisson's ratio 0.17."]}, "run_times": {"this_calculation": ["Our DFT code, revPBE relaxation in a fixed cell for the elastic constants, 9 runs (116 atoms, 20 k-points): from 52 s to 1.9 min (both of those: 7 steps) on 16 vCPUs, summing to 12 min."]}}